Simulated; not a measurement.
{"formula": "Sc4CoAu", "space_group": "C2/c", "property": "magnetic ground state among collinear orders", "method": {"name": "r²SCAN", "program": "dft", "known_error": "On metals of V to Ni other than oxides and halides in our tests, it told rightly whether a magnet has a net moment or is an antiferromagnet in 82 of 96, made strong magnets' net moments 14% too large on average, and gave moments to 13 of 22 that have no magnetic order. Its competing phases and elements may have used any of our builds. Put on one zero, their energies agreed within 0.13 meV per atom in nine of ten, but about one magnetic run in fifty ended in another state."}, "notes": ["The values leave out spin–orbit coupling.", "r²SCAN puts the magnetic metals Cr, Fe and Co too low in energy beside many of their compounds, so one that has been made can seem unstable, most of all where that element is among its competing phases."], "structure": {"cell": {"a": 7.976, "b": 11.403, "c": 5.545, "beta": 105.09}, "sites": [["Sc", "8f", 0.1056, 0.1664, 0.0411], ["Sc", "8f", 0.2047, 0.4228, 0.4047], ["Co", "4e", 0, 0.0017, 0.25], ["Au", "4e", 0, 0.6336, 0.25]], "relaxed_in": "r²SCAN", "starting_structure": "a calculated one from the Alexandria database"}, "values": {"magnetic_order": "none", "kind_of_order_is_decided_in_this_method": true, "net_moment_μB_per_formula_unit": 0.0}, "ground_state": {"method": "r²SCAN", "program": "dft", "energy_above_hull_meV_per_atom": 50}, "notes_on_the_results": {"notes": ["No lower state came from starting with parallel or opposed spins. The first, coarse run had moments, which died in the relaxation."]}}